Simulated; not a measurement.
{"formula": "AuSbO3", "space_group": "C2/m", "property": "doping limits", "method": {"name": "r²SCAN supercells of the charged native defects, at one k-point, corrected for their size, and set against HSE06's band edges", "program": "VASP 6.6.1, with our DFT code for the band edges and the permittivity, and pydefect 0.10.1 for the correction", "known_error": "Where two crystals' limits differed by 0.75 eV or more, the one with the lower value had reached the higher measured carrier density in 26 of 26 p-type pairs, mostly against three oxides, and 36 of 47 n-type ones, and in wide gaps the limits can be too hopeful by 0.7 eV or more."}, "notes": ["A limit is the Fermi level at which the first of these native defects costs nothing, and says nothing of whether a dopant dissolves or is shallow."], "caution": "Some of these results are doubtful; see the notes after them.", "structure": {"cell": {"a": 5.394, "b": 9.218, "c": 6.471, "beta": 105.76}, "sites": [["Au", "4g", 0, 0.1813, 0], ["Sb", "4h", 0, 0.34, 0.5], ["O", "4i", 0.4458, 0, 0.6832], ["O", "8j", 0.1294, 0.1893, 0.329]], "relaxed_in": "r²SCAN", "starting_structure": "a calculated one from the Open Quantum Materials Database"}, "values": {"host_band_gap_eV": 0.52, "p_type_limit_above_valence_band_eV": -1.62, "n_type_limit_below_conduction_band_eV": -0.81, "growth_for_these_limits": "the only one that competing phases leave", "are_only_lower_bounds": true}, "ground_state": {"method": "r²SCAN", "program": "our DFT code", "energy_above_hull_meV_per_atom": 40, "magnetic_order": "none"}, "notes_on_the_results": {"notes": ["The perfect crystal gains by a distortion that a defect or a carrier set off in another calculation, so it is probably unstable at 0 K, and these numbers are for the undistorted form.", "The limits are from vacancies of Au, Sb and O; interstitial Au, Sb and O; the antisites O on Sb, O on Au, Sb on O, Sb on Au, Au on O and Au on Sb. Net charges are in brackets, with any spin. With its electrons paired, each is taken at its usual charges, or, if it has none, at growing charges of both signs, up to one that is too great for it, and beyond 4 only as far as its ions' full charges lead. Unpaired electrons are tried where one of those states has a level for them. A listed state needn't be the defect's stable one anywhere in the gap, and at a high charge may include carriers that the host traps beside it. The supercell has 60 atoms, and its images lie 9.5 Å apart. There, at one mean-value k-point, away from Γ, VASP relaxed 85 defect structures with PBEsol, and then, with r²SCAN, each defect's best at each charge that it held. A relaxation stops, often at its first step in the second functional, once it is predicted to gain under 4 meV more in the first or 8 meV in the second, and that gain is counted. One that runs out of steps may have up to 50 meV left. The size correction (after Kumagai and Oba) uses a static permittivity of 5.7 to 7.8 by axis, from our DFT code's perturbation theory with r²SCAN. That functional gives this crystal next to no gap, so the permittivity is a rough one, from a coarse k-mesh that avoids the points of high symmetry, and with the response to a field in HSE06.", "Aligned by the mean electrostatic potential, HSE06's valence-band top lies 0.40 eV below r²SCAN's, and its conduction-band bottom 0.11 eV above r²SCAN's, whose gap is 0.01 eV with the supercell's settings. Since its bands meet or nearly do, r²SCAN's edges needn't be the same states as HSE06's, so whatever rests on them is rough. Spin–orbit coupling is left out, and may narrow that gap by up to a few tenths of an eV. The chemical potentials are bounded by the crystal's competing phases, calculated in our DFT code with r²SCAN at 0 K, and by O₂ at 1000 K and 1 bar, with free energies from CODATA and the NIST-JANAF tables. Any lower form of its own formula is ignored. These energies put the crystal 40 meV per atom above its competing phases of other formulas, so it is taken as level with them, which narrows the chemical potentials' range or fixes them.", "p-type limit: −1.62 eV, counted from the valence-band top into the gap, and so inside the band. Only with the Fermi level there would interstitial Sb (3+) cost nothing. This is with chemical potentials, counted from the elements at 0 K, of 0.00 eV for Au, −4.35 eV for Sb and −0.24 eV for O, in equilibrium with elemental Au, solid Au₂O₃ from the Materials Project and solid Sb₂O₅. By these energies the crystal can't form from O₂ at 1000 K and 1 bar (−1.10 eV for O).", "In that growth, with the Fermi level at the valence-band top, the formation energies, in the order in which the donors would pin it, are 4.86 eV for interstitial Sb (3+), 3.81 eV for Sb on Au (2+), 2.30 eV for Au on O (+), 6.49 eV for Sb on O (2+, spin 1/2), 3.64 eV for Sb on Au (+, spin 1/2) and 6.29 eV for Sb on O (+). Where a defect costs more at a greater charge, by these energies it never takes that charge with the Fermi level in the gap. Interstitial Sb (3+) has 2 O at 2.12 to 2.15 Å.", "n-type limit: −0.81 eV, counted from the conduction-band bottom into the gap, and so inside the band. Only with the Fermi level there would Au on Sb (2−) cost nothing. This is in the same growth.", "In that growth, with the Fermi level at the conduction-band bottom, the formation energies, in the order in which the acceptors would pin it, are 1.61 eV for Au on Sb (2−), 1.47 eV for Au on Sb (−, spin 1/2), 6.18 eV for the Sb vacancy (4−, spin 1/2), 5.38 eV for the Sb vacancy (3−), 8.98 eV for O on Sb (5−), 7.49 eV for O on Sb (4−, spin 1/2), 5.25 eV for O on Sb (2−, spin 1/2), 2.64 eV for O on Au (−), 3.13 eV for Au on O (−), 4.84 eV for O on Sb (−, spin 1) and 8.43 eV for Sb on O (−). Where a defect costs more at a greater charge, by these energies it never takes that charge with the Fermi level in the gap. Au on Sb (2−) has 4 O at 2.00 to 2.06 Å, where Sb had 6 O at 1.96 to 2.02 Å (of which 2 O are now 2.51 Å away).", "The O vacancy (2+), the O vacancy (+), interstitial Sb (5+), interstitial Sb (4+), interstitial Au (3+), interstitial Au (+), interstitial Au (2+), O on Sb (+), O on Au (+), Sb on O (3+), Au on O (3+), Au on O (2+), the Sb vacancy (−) and O on Sb (3−) are left out, since each doesn't hold that charge here, and takes electrons from the valence band or from distant atoms. The Au vacancy (3−), interstitial O (2−), interstitial O (−), O on Au (3−), O on Au (5−), O on Au (2−), O on Au (4−), Sb on O (3−), Sb on O (2−), Au on O (3−) and Au on O (2−) are left out, since each doesn't hold that charge here, and gives electrons to the conduction band or to distant atoms. Whether a defect holds a charge was tested only in PBEsol or r²SCAN, so a state that is left out might be held with the Fermi level between r²SCAN's band edge and HSE06's. Both limits lie beyond r²SCAN's own band edges, so such a state could pin the Fermi level sooner. A hole or an electron in a wide orbital that is made of a band's own states is taken to move with that band's edge from r²SCAN to HSE06. The formation energies above include that change, which is 0.81 eV for the Sb vacancy (3−), 0.40 eV for the Sb vacancy (4−, spin 1/2), 0.40 eV for O on Sb (−, spin 1), 0.40 eV for O on Sb (2−, spin 1/2), 0.40 eV for O on Sb (4−, spin 1/2) and 0.40 eV for Au on Sb (−, spin 1/2). Far inside a band, a charge state that wasn't calculated can form first. So may one that the defect doesn't hold at the band's edge. Such a limit can therefore be too hopeful, by up to about 1 eV.", "A separate study of the Au vacancy found a state at a charge of −1 that isn't counted here. In the same growth it would put the n-type limit at 0.30 eV, so the one that is given may be too hopeful.", "The remaining notes are on the crystal's structure and ground state.", "The ground state's bands, in r²SCAN, touch or overlap only slightly, and that functional can close a real gap."]}, "run_times": {"this_property": ["Our DFT code, r²SCAN single point, 2 runs (10 atoms): 5 s (63 k-points) and 9 s (245 k-points) on 4 vCPUs.", "Our DFT code, r²SCAN single point with band energies, 5 runs (10 atoms): from 8 s (180 k-points, bands at 27 k-points) to 2.7 min (180 k-points, bands at 1,373 k-points) on 4 vCPUs, summing to 3.4 min.", "Our DFT code, HSE06 single point with band energies, 2 runs (10 atoms, 100 k-points): 52 s (bands at 4 k-points) and 2.2 min (bands at 5 k-points) on 16 vCPUs.", "Our DFT code, r²SCAN DFPT permittivity and Born charges with their ground state (10 atoms, 48 k-points): 2.4 min on 4 vCPUs (AMD EPYC 9R45).", "Our DFT code, HSE06 DFPT permittivity and Born charges with their ground state (10 atoms, 48 k-points): 12 min on 16 vCPUs (AMD EPYC).", "Our DFT code, r²SCAN DFPT Γ-point phonons with their ground state (10 atoms, 48 k-points): 20 s on 16 vCPUs (AMD EPYC).", "pydefect, finite-size charge corrections, 105 runs: 2 to 3 s each on 4 vCPUs, summing to 3.9 min.", "Its runs, timed or not, include those on the perfect crystal, and any on an element, but not those behind its hull of competing phases."]}}